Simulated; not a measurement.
{"formula": "LiBaAgS2", "space_group": "Cmme", "property": "relaxed structure and formation energy", "method": {"name": "r²SCAN", "program": "dft", "known_error": "On compounds other than oxides and halides in our tests, it missed measured formation enthalpies by 0.06 eV per atom and volumes by 1.6% on average. Its competing phases and elements may have used any of our builds. Put on one zero, their energies agreed within 0.13 meV per atom in nine of ten, but about one magnetic run in fifty ended in another state."}, "notes": ["A learned potential took the relaxation's first steps, and DFT finished it. No distortion of lower symmetry was looked for, except any that an order of spins or orbitals brings, so the crystal may be unstable against one.", "The hull is built from a list of measured and predicted phases of these elements, in the same method. Most of those were relaxed by a learned potential and then loosely by DFT, which in a few left the potential's cell as it was.", "In our tests the cohesive energies of 22 transition metals missed by 0.4 eV per atom on average, and a compound carries its elements' errors in proportion.", "The formation energy is relative to bcc Li, fcc Ag, bcc Ba and orthorhombic S₈.", "Our list of phases has no other structure of this formula, so none was compared.", "r²SCAN puts Cu's and Ag's filled d levels too high, so such a compound's gap is typically 0.6 to 1.1 eV too narrow, and can close."], "values": {"formation_energy_eV_per_atom": -1.418, "energy_above_hull_meV_per_atom": 60, "cohesive_energy_eV_per_atom": 3.9, "band_gap_eV": 1.67, "gap_is_direct": false, "least_direct_gap_eV": 1.85, "density_g_per_cm3": 4.64, "volume_Å3_per_atom": 22.65, "magnetic_order": "none", "dimensions_of_bonding": 3, "is_polar": false, "nearest_neighbours_Å": {"Ag–S": 2.36, "Li–S": 2.54, "Ba–S": 3.21}, "neighbours": {"Li": "4 S at 2.54 Å [LiS₄ tetrahedron, angles 96 to 122°]", "Ag": "2 S at 2.36 Å (180° apart) and 2 Ag at 2.88 Å", "Ba": "8 S (2 at 3.21, 4 at 3.37 and 2 at 3.49 Å) [BaS₈ cube]", "S": "1 Ag at 2.36 Å, 2 Li at 2.54 Å and 4 Ba (1 at 3.21, 2 at 3.37 and 1 at 3.49 Å)"}, "shortest_distances_of_other_pairs_Å": {"Li–Li": 2.88, "Li–Ag": 3.21, "Ag–Ba": 3.7, "Li–Ba": 3.99}, "lowest_mixture_of_other_formulas": [{"formula": "BaAg2S2", "space_group": "R-3", "share_of_atoms": 0.5, "formation_energy_eV_per_atom": -1.079, "structure_is_from": "our own calculations"}, {"formula": "Li2S", "space_group": "Fm-3m", "share_of_atoms": 0.3, "formation_energy_eV_per_atom": -1.511, "structure_is_from": "the Materials Project"}, {"formula": "BaS", "space_group": "Fm-3m", "share_of_atoms": 0.2, "formation_energy_eV_per_atom": -2.428, "structure_is_from": "the Materials Project"}], "energy_above_that_mixture_meV_per_atom": 60}, "structure": {"cell": {"a": 5.763, "b": 13.686, "c": 5.744}, "sites": [["Li", "4a", 0.25, 0, 0], ["Ag", "4d", 0, 0, 0.5], ["Ba", "4g", 0, 0.25, 0.2566], ["S", "8m", 0, 0.1238, 0.7854]], "relaxed_in": "r²SCAN", "before_relaxation": {"source": "a calculated one from the Alexandria database", "space_group": "Cmme", "cell": {"a": 5.845, "b": 13.743, "c": 5.758}, "sites": [["Li", "4a", 0.25, 0, 0], ["Ag", "4d", 0, 0, 0.5], ["Ba", "4g", 0, 0.25, 0.2571], ["S", "8m", 0, 0.1245, 0.7859]]}}, "notes_on_the_results": {"notes": ["Through its 4 S, Li shares edges with 2 Li and 4 Ba, and corners with 8 Ba. Through its 8 S, Ba shares faces with 4 Ba, edges with 4 Li and 4 Ba, and corners with 8 Li. That count leaves out Ag.", "The BaAg₂S₂ in the mixture lies 27 meV per atom below a measured form, which is in space group P-3m1 (COD 1509711).", "No moments survive from a start with parallel spins.", "The band gap is indirect, from a point near k = (0, 0, 0.27) to the zone-boundary point k = (0, 1, 0). The least direct gap lies at the zone-boundary point k = (0, 1, 0). Here k is in the reciprocal axes of the conventional cell."]}, "run_times": {"relaxation_and_ground_state": ["The learned potential PET-MAD, first guess at the structure, which DFT may not use (10 atoms): 14 s on 4 vCPUs (AMD EPYC).", "r²SCAN single point, 2 runs (10 atoms): 12 s (200 k-points) and 14 s (48 k-points, spin-polarised) on 4 vCPUs (Intel Xeon).", "r²SCAN relaxation (10 atoms, 48 k-points, 5 steps): 14 s on 4 vCPUs (Intel Xeon).", "r²SCAN single point with band energies, 3 runs (10 atoms, 36 k-points): from 8 s (bands at 7 k-points) to 20 s (bands at 73 k-points) on 4 vCPUs (Intel Xeon), summing to 38 s.", "Together these used 6.1 vCPU-minutes."]}}